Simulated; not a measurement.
{"formula": "Y2NiRhGa4", "space_group": "Amm2", "property": "electric field gradients and quadrupole couplings", "method": {"name": "r²SCAN", "program": "our DFT code", "known_error": "In our tests on 74 crystals, 83 quadrupole couplings of various elements lay typically 10% from the measured ones, and within 25% four times in five, though small ones can be far off."}, "notes": ["The gradients are for atoms at rest. Vzz is the tensor's principal value of largest size. A coupling is the size of eQVzz/h, for the isotope's tabulated quadrupole moment Q (Stone, IAEA, INDC(NDS)-0833, 2021). A site's number counts its element's sites in the structure's order.", "The gradient at Ni is less sure than the known error says. In our repeats of gradients over 0.3 × 10²¹ V/m² that passed our other checks, our DFT code's and VASP's sizes differed by over a quarter at 17 of 48 sites of Ni and 12 of 44 of Ir, against 4% of all others."], "caution": "Some of these results are doubtful; see the notes after them.", "values": {"sites": {"Y1": {"Vzz_1e21_V_per_m2": 5.16, "asymmetry": 0.72}, "Y2": {"Vzz_1e21_V_per_m2": -7.1, "asymmetry": 0.7}, "Ni": {"Vzz_1e21_V_per_m2": 3.09, "asymmetry": 0.59, "isotope": "61Ni", "quadrupole_coupling_size_MHz": 12.1, "highest_NQR_line_MHz": 6.39}, "Rh": {"Vzz_1e21_V_per_m2": -2.31, "asymmetry": 0.92}, "Ga1": {"Vzz_1e21_V_per_m2": 6.17, "asymmetry": 0.28, "Vzz_axis": "along c", "isotope": "69Ga", "quadrupole_coupling_size_MHz": 25.5, "highest_NQR_line_MHz": 12.9}, "Ga2": {"Vzz_1e21_V_per_m2": 6.54, "asymmetry": 0.06, "Vzz_axis": "along c", "isotope": "69Ga", "quadrupole_coupling_size_MHz": 27.0, "highest_NQR_line_MHz": 13.5}}}, "structure": {"cell": {"a": 6.724, "b": 4.152, "c": 10.139}, "sites": [["Y", "2a", 0, 0, 0], ["Y", "2b", 0.5, 0, 0.1453], ["Ni", "2a", 0, 0, 0.2825], ["Rh", "2b", 0.5, 0, 0.8626], ["Ga", "4c", 0.1882, 0, 0.7154], ["Ga", "4c", 0.2977, 0, 0.4273]], "relaxed_in": "r²SCAN", "starting_structure": "a calculated one from the Open Quantum Materials Database"}, "ground_state": {"method": "r²SCAN", "program": "our DFT code", "energy_above_hull_meV_per_atom": 18, "magnetic_order": "none"}, "notes_on_the_results": {"notes": ["By Löwdin's projections, Ga1's p orbital along the axis of Vzz holds 0.72 electrons, and the two across it 0.84 each on average; Ga2's p orbital along the axis of Vzz holds 0.70 electrons, and the two across it 0.80 each on average. These counts move charge from anions to cations, so they compare only between sites with like neighbours, and to about 0.03 electron. In our tests an imbalance of under 0.2 electron followed the gradient poorly.", "At Y1, Y2, Ni and Rh, a coarser mesh of k-points may change the gradient by up to a quarter, or by 0.04 × 10²¹ V/m² where it is small.", "Where the asymmetry is near 1, Vzz's sign and axis say little."]}, "run_times": {"this_property": ["Our DFT code, r²SCAN single point with electric field gradients, 2 runs (8 atoms): 28 s (1,344 k-points) and 52 s (2,880 k-points) on 16 vCPUs (AMD EPYC).", "Our DFT code, r²SCAN single point (8 atoms, 600 k-points): 68 s on 4 vCPUs (AMD EPYC).", "Together these used 26 vCPU-minutes."]}}